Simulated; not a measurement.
{"material": "amorphous Ta₆₂Hf₂₈Zr₁₀ oxide", "family": "amorphous high-κ oxides", "design": {"base": "Ta", "second": "Hf", "second_percent": 28, "third": "Zr", "third_percent": 10, "fourth": null, "fourth_percent": 0, "nitrogen": 0}, "nominal_atomic_percent": {"Hf": 8.46, "O": 69.79, "Ta": 18.73, "Zr": 3.02}, "method": "The learned potential PET-MAD-S 1.6 cooled 6 melts of about 98 atoms (starting temperature 4300 to 4500 K) at 94 to 99 K/ps, with its pressure corrected to DFT's, to 45% of their starting temperature, and then to 300 K in a few ps. r²SCAN+rVV10 then relaxed each glass's atoms and volume at 0 K. Springs kept the hot anions from pairing. So fast a quench leaves more disorder than a real glass has, and the composition may really crystallise or unmix. VASP then calculated the cells in r²SCAN+rVV10 at one k-point, without spin. A cell counts as relaxed if no force is over 0.15 eV/Å. A learned potential proposes how the ions follow a strain or a field, and directions in which it slides are pinned. That can leave one cell's modulus a fifth too high. The moduli are Voigt's averages, an upper bound. Neighbours are counted within 1.32 times the cation's usual distance to its three nearest anions, and their means are over the cations. The mean bond length averages each kind of bond's median. The formation energy is from the elements' crystals and molecules, whose runs had their own cutoff and k-meshes, with no correction. The electrons' responses are plain r²SCAN's. The spectrum is of independent electrons on a finer mesh, with the empty bands raised by HSE06's shift. Tauc's line is fitted where α is 30,000 to 200,000 per cm, and no gap is given where it ends well below the cells' lowest transitions. The index is at 633 nm, from ε∞ in a finite field, with that spectrum's dispersion.", "check_against_measurements": {"summary": "Against measurements on dense films and bulk glasses of oxides and oxynitrides, this method's mean error, and its root-mean-square error in a change, were: density 1% low and 5% (45 cases); Young's modulus 18% low and 21% (29 cases); index 1% high and 3% (34 cases); dielectric constant κ 3% low and 37% (76 cases); Tauc gap 13% low and 23% (31 cases, and 1 with no value). Over amorphous materials of all sorts, they were 1% high and 2% for 50 bond lengths, and 1% high and 13% for 53 coordination numbers. No formation energy or thermal conductivity was compared.", "properties": {"density": {"bar": "met", "least_change_taken_as_resolved": "12%"}, "Young's modulus": {"bar": "missed, with an error in a change of 21% (23% among films), against a bar of 11% and 64% for predicting no change", "least_change_taken_as_resolved": "26%"}, "refractive index": {"bar": "missed, with an error in a change of 4.1% among films, against a bar of 3.5% and 19% for predicting no change", "least_change_taken_as_resolved": "7%"}, "dielectric constant κ": {"bar": "missed, with an error in a change of 37% (45% among films), against a bar of 15% and 90% for predicting no change", "least_change_taken_as_resolved": "57%"}, "Tauc gap": {"bar": "missed, with an error in a change of 23%, against a bar of 9% and 39% for predicting no change", "least_change_taken_as_resolved": "26%"}, "mean bond length": {"bar": "missed, with an error in a change of 2.7% among films, against a bar of 2% and 22% for predicting no change", "least_change_taken_as_resolved": "4%"}, "mean coordination number": {"bar": "missed, with an error in a change of 13% (15% among films), against a bar of 10% and 69% for predicting no change", "least_change_taken_as_resolved": "17%"}}}, "density_g_per_cm3": {"mean": 7.819, "standard_error": 0.073, "cells": 6}, "youngs_modulus_gpa": {"mean": 105.285, "standard_error": 4.33, "cells": 6}, "refractive_index": {"mean": 2.09, "standard_error": 0.005, "cells": 4}, "static_dielectric_constant": {"mean": 17.888, "standard_error": 0.471, "cells": 4}, "tauc_gap_ev": {"mean": 4.876, "standard_error": 0.021, "cells": 4}, "mean_coordination": {"mean": 5.933, "standard_error": 0.053, "cells": 6}, "mean_bond_length_angstrom": {"mean": 2.023, "standard_error": 0.006, "cells": 6}, "formation_energy_ev_per_atom": {"mean": -3.258, "standard_error": 0.005, "cells": 6}, "reuss_lower_bound_on_youngs_modulus_gpa": 92.302, "neighbours": {"Hf": {"O": {"number": 6.32, "median_distance_angstrom": 2.103}}, "O": {"Hf": {"number": 0.769, "median_distance_angstrom": 2.103}, "Ta": {"number": 1.535, "median_distance_angstrom": 1.97}, "Zr": {"number": 0.265, "median_distance_angstrom": 2.095}}, "Ta": {"O": {"number": 5.736, "median_distance_angstrom": 1.97}}, "Zr": {"O": {"number": 6.056, "median_distance_angstrom": 2.095}}}, "spectrum": {"note": "Near and below the gap it includes the defect states that so fast a quench leaves.", "photon_energy_ev": [3.9, 4.4, 4.9, 5.4, 5.9, 6.4, 6.9, 7.4, 7.9], "epsilon_2": [0.0, 0.0, 0.047, 0.701, 2.398, 4.22, 5.222, 5.438, 5.111]}, "notes_on_the_results": {"remarks": ["HSE06's highest filled and lowest empty levels at Γ, which may be a defect's, lie 4.66, 5.00, 4.64, 4.56 eV apart in the cells. It puts the six levels on each side of the gap 1.06 eV further apart, on average, than r²SCAN does.", "Tauc's line is fitted to the cells' mean r²SCAN spectrum of independent electrons, raised by that much, where α is 30,000 to 200,000 cm⁻¹. α first reaches 10,000 cm⁻¹ at 5.05 eV and 100,000 cm⁻¹ at 5.50 eV.", "The cells' own indices are 2.098, 2.097, 2.076, 2.090, and those cells' mean density is 7.786 g/cm³."]}, "run_times": ["melt and quench on the learned potential PET-MAD-S 1.6 (with VASP's single points, to correct its pressure), 6 runs (96 to 103 atoms): 6,347 to 7,674 s each on 4 vCPUs (AMD EPYC).", "r²SCAN+rVV10 relaxation in VASP, 6 runs (96 to 103 atoms): 267 to 2,625 s each on 16 vCPUs (AMD EPYC, Intel Xeon).", "r²SCAN response to a field in VASP, 4 runs (96 to 103 atoms): 1,838 to 2,195 s each on 16 vCPUs (AMD EPYC).", "r²SCAN+rVV10 force constants in VASP, 4 runs (96 to 103 atoms): 531 to 863 s each on 16 vCPUs (AMD EPYC).", "r²SCAN+rVV10 elastic constants in VASP, 6 runs (96 to 103 atoms): 1,015 to 1,572 s each on 16 vCPUs (AMD EPYC, Intel Xeon).", "HSE06 levels in VASP, 4 runs (96 to 103 atoms): 235 to 398 s each on 16 vCPUs (AMD EPYC, Intel Xeon).", "r²SCAN optical spectrum in VASP, 4 runs (96 to 103 atoms): 697 to 899 s each on 16 vCPUs (AMD EPYC)."]}